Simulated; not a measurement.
{"series": "Liners between two crystals of NiAl(110)", "what_changes": "the liner, which is one sheet, a film of about 1 nm, or a few such films", "about": "These values are gathered from the members' own records, and the series may have further members that aren't given here. A pair of members is compared in the methods that have both. The methods disagree on it if two put it in opposite orders, each by more than any stated margin, and it's otherwise too close to tell if one is within that margin. Signs are counted likewise. A percentage is null where the mean size is within the margin. Agreement between methods doesn't show that they're right.", "quantities": [{"quantity": "the specific resistance at 300 K, in fΩ m²", "methods_and_checks": [{"for": ["4 atomic planes of Mo(110)", "4 atomic planes of Mo2N(001)", "4 atomic planes of Ru(0001)", "4 atomic planes of Ta(110)", "4 atomic planes of W(110)", "4 atomic planes of W2N(001)", "6 atomic planes of Ta-terminated Ta2N(0001)", "7 atomic planes of N-terminated rock-salt TaN(111)", "7 atomic planes of Ta-terminated rock-salt TaN(111)", "one sheet of 2H-MoS2", "one sheet of 2H-TaS2", "one sheet of graphene", "one sheet of h-BN"], "about": "Landauer transmission at zero bias between perfect leads, by plane-wave DFT, with every method on one structure. The value is 1/G − (1/G₁ + 1/G₂)/2, where G₁ and G₂ are the ballistic conductances of the two leads alone. This method missed its lab check. On sharp joins of 27 pairs of elemental metals, the main method differed from the resistances measured in cold, mostly sputtered multilayers by a factor of 1.8 on average, with 16 too high, and several off by over threefold. A magnet counted by a quarter of the sum of its two spins' resistances. Without the 4 pairs that mix most in those samples the mean factor was 1.6. Where two pairs' measurements differ by over 75%, it ordered them rightly 83% of the time. Through a layer of h-BN it was many orders of magnitude under the one measurement, whose transferred sheet may not have been in clean contact. We found no usable measurement for a conducting liner, a residue or a compound's join."}, {"for": ["about 10 Å of melt-quenched Ta2N", "about 10 Å of melt-quenched Ta3SiN2", "about 10 Å of melt-quenched TaN", "about 10 Å of melt-quenched Ti2ON", "about 10 Å of melt-quenched Ti3SiN4", "about 10 Å of melt-quenched W2C", "about 10 Å of melt-quenched W2N"], "about": "Landauer transmission at zero bias between perfect leads, by plane-wave DFT, with every method on one structure. The value is 1/G − (1/G₁ + 1/G₂)/2, where G₁ and G₂ are the ballistic conductances of the two leads alone. Each quenched film is another random sample. In our first ten, a film's three samples spanned a median 19% in resistance, and 5% (but up to 42%) in rigid work. So a difference of that size between members may be chance, however well the methods agree on it. This method missed its lab check. On sharp joins of 27 pairs of elemental metals, the main method differed from the resistances measured in cold, mostly sputtered multilayers by a factor of 1.8 on average, with 16 too high, and several off by over threefold. A magnet counted by a quarter of the sum of its two spins' resistances. Without the 4 pairs that mix most in those samples the mean factor was 1.6. Where two pairs' measurements differ by over 75%, it ordered them rightly 83% of the time. Through a layer of h-BN it was many orders of magnitude under the one measurement, whose transferred sheet may not have been in clean contact. We found no usable measurement for a conducting liner, a residue or a compound's join."}], "members": [{"member": "4 atomic planes of Mo(110)", "note": "4:6:4 cells of NiAl:Mo:NiAl, with their closest rows 16° apart and strains of up to 2.5%.", "r²SCAN": 1.85, "PBEsol": 1.73, "LAK": 1.97}, {"member": "4 atomic planes of Mo2N(001)", "note": "3:2:3 cells of NiAl:Mo2N:NiAl, with their closest rows of metal atoms 11° apart and strains of up to 3.2%. Other forms, in r²SCAN: 3.61 (0.04 J/m² higher).", "r²SCAN": 3.28, "PBEsol": 3.04, "LAK": 3.49}, {"member": "4 atomic planes of Ru(0001)", "note": "7:13:7 cells of NiAl:Ru:NiAl, with their closest rows 0° apart and strains of up to 1.4%.", "r²SCAN": 1.44, "PBEsol": 1.46, "LAK": 1.42}, {"member": "4 atomic planes of Ta(110)", "note": "4:6:4 cells of NiAl:Ta:NiAl, with their closest rows 16° apart and strains of up to 0.0%.", "r²SCAN": 1.96, "PBEsol": 1.85, "LAK": 2.12}, {"member": "4 atomic planes of W(110)", "note": "4:6:4 cells of NiAl:W:NiAl, with their closest rows 16° apart and strains of up to 2.9%.", "r²SCAN": 2.55, "PBEsol": 2.44, "LAK": 2.65}, {"member": "4 atomic planes of W2N(001)", "note": "3:2:3 cells of NiAl:W2N:NiAl, with their closest rows of metal atoms 11° apart and strains of up to 3.7%. Other forms, in r²SCAN: 2.82 (0.01 J/m² higher).", "r²SCAN": 2.08, "PBEsol": 1.98, "LAK": 2.24}, {"member": "6 atomic planes of Ta-terminated Ta2N(0001)", "note": "8:11:8 cells of NiAl:Ta2N:NiAl, with their closest rows of metal atoms 8° apart and strains of up to 3.2%. Other forms, in r²SCAN: 2.31 (0.03 J/m² higher).", "r²SCAN": 2.22, "PBEsol": 2.21, "LAK": 2.18}, {"member": "7 atomic planes of N-terminated rock-salt TaN(111)", "note": "8:11:8 cells of NiAl:TaN:NiAl, with their closest rows of metal atoms 8° apart and strains of up to 2.4%. At the TaN's face with the lower NiAl, 1 of the outer plane's 11 Ta atoms in a repeat lies 2.0 Å out from its site, beyond the outer N plane's mean height. At the TaN's face with the upper NiAl, 1 of the outer plane's 11 Ta atoms in a repeat lies 2.0 Å out from its site, beyond the outer N plane's mean height. The TaN is partly rebuilt, with its atoms 0.3 Å from its crystal's sites on average, and up to 2.0 Å. Other forms, in r²SCAN: 6.97 (0.17 J/m² higher, the lowest with whole crystals) and 6.92 (0.18 J/m² higher, with whole crystals).", "r²SCAN": 6.53, "PBEsol": 5.86, "LAK": 6.87}, {"member": "7 atomic planes of Ta-terminated rock-salt TaN(111)", "note": "8:11:8 cells of NiAl:TaN:NiAl, with their closest rows of metal atoms 8° apart and strains of up to 2.4%. Other forms, in r²SCAN: 2.68 (0.03 J/m² higher). These values are for the TaN's ideal Ta face. The lowest form that we found with N moved out from beneath such a face (2 N at the lower face and 3 N at the upper face, where each plane has 11 sites) is 0.28 J/m² lower in r²SCAN (3% of the two interfaces' summed works). Its resistance in fΩ m² is 2.75 in r²SCAN, 2.56 in PBEsol and 2.85 in LAK.", "r²SCAN": 2.67, "PBEsol": 2.58, "LAK": 2.71}, {"member": "about 10 Å of melt-quenched Ta2N", "note": "The film is partly ordered: in its most ordered slice of 16 heavy atoms, the strongest Bragg peak off the normal has 0.90 of a lattice's amplitude, against 0.71 for random places. Of its 22 N atoms, the lower lead bonds to 1 and the upper to 2. Other samples, in r²SCAN: 3.21 (0.48 J/m² higher) and 3.33 (0.55 J/m² higher).", "r²SCAN": 3.41, "PBEsol": 3.21, "LAK": 3.6}, {"member": "about 10 Å of melt-quenched Ta3SiN2", "note": "The film is disordered, apart from any layering: in its most ordered slice of 16 heavy atoms, the strongest Bragg peak off the normal has 0.83 of a lattice's amplitude, against 0.72 for random places. Of its 22 N atoms, the lower lead bonds to 1 and the upper to 2. Other samples, in r²SCAN: 3.63 (0.03 J/m² higher) and 3.18 (0.12 J/m² higher).", "r²SCAN": 3.22, "PBEsol": 3.04, "LAK": 3.34}, {"member": "about 10 Å of melt-quenched TaN", "note": "The film is disordered, apart from any layering: in its most ordered slice of 16 heavy atoms, the strongest Bragg peak off the normal has 0.81 of a lattice's amplitude, against 0.71 for random places. Of its 39 N atoms, the lower lead bonds to 3 and the upper to 4. Other samples, in r²SCAN: 4.69 (0.70 J/m² higher) and 4.24 (0.84 J/m² higher).", "r²SCAN": 3.6, "PBEsol": 3.42, "LAK": 3.76}, {"member": "about 10 Å of melt-quenched Ti2ON", "note": "The film is disordered, apart from any layering: in its most ordered slice of 16 heavy atoms, the strongest Bragg peak off the normal has 0.82 of a lattice's amplitude, against 0.73 for random places. Of its 21 O atoms, the lower lead bonds to 1 and the upper to none. Of its 21 N atoms, the lower lead bonds to 1 and the upper to 2. r²SCAN's resistance is with spin, and with moments of up to 0.6 μB at or near the film. Without spin the same structure has 4.19 fΩ m² (4% less). PBEsol and LDA lost those moments, which may be an artefact of r²SCAN, so the value without spin is the one to compare across methods. In PBEsol and LDA: some or all of the moments that the run started with faded. The largest moment between the leads is 0.6 μB in r²SCAN, 0.0 μB in PBEsol and 0.0 μB in LDA. Other samples, in r²SCAN: 5 (0.35 J/m² higher) and 5.06 (0.71 J/m² higher).", "r²SCAN": 4.36, "PBEsol": 3.98, "LDA": 3.95}, {"member": "about 10 Å of melt-quenched Ti3SiN4", "note": "The film is disordered, apart from any layering: in its most ordered slice of 16 heavy atoms, the strongest Bragg peak off the normal has 0.84 of a lattice's amplitude, against 0.72 for random places. Of its 40 N atoms, the lower lead bonds to 5 and the upper to 3. r²SCAN's resistance is with spin, and with moments of up to 0.3 μB at or near the film. Without spin the same structure has 5.42 fΩ m² (2% less). PBEsol and LDA lost those moments, which may be an artefact of r²SCAN, so the value without spin is the one to compare across methods. In PBEsol and LDA: some or all of the moments that the run started with faded. The largest moment between the leads is 0.3 μB in r²SCAN, 0.0 μB in PBEsol and 0.0 μB in LDA. Other samples, in r²SCAN: 6.37 (0.19 J/m² higher) and 6.81 (0.24 J/m² higher, and with no moments).", "r²SCAN": 5.55, "PBEsol": 4.96, "LDA": 4.88}, {"member": "about 10 Å of melt-quenched W2C", "note": "The film is partly ordered: in its most ordered slice of 16 heavy atoms, the strongest Bragg peak off the normal has 0.87 of a lattice's amplitude, against 0.72 for random places. Of its 24 C atoms, the lower lead bonds to 4 and the upper to 2. Other samples, in r²SCAN: 2.74 (0.10 J/m² higher) and 3.08 (0.14 J/m² higher).", "r²SCAN": 2.88, "PBEsol": 2.76, "LAK": 2.99}, {"member": "about 10 Å of melt-quenched W2N", "note": "The film is disordered, apart from any layering: in its most ordered slice of 16 heavy atoms, the strongest Bragg peak off the normal has 0.81 of a lattice's amplitude, against 0.70 for random places. Of its 24 N atoms, the lower lead bonds to 7 and the upper to 2. So its formula is only what was put in, and its own metal has less N to itself than in bulk W2N. Other samples, in r²SCAN: 3.21 (0.20 J/m² higher) and 2.77 (0.49 J/m² higher).", "r²SCAN": 2.94, "PBEsol": 2.81, "LAK": 3.06}, {"member": "one sheet of 2H-MoS2", "note": "9:12:9 cells of NiAl:MoS2:NiAl, with their closest rows 14° apart and strains of up to 1.7%.", "r²SCAN": 2.75, "PBEsol": 2.84, "LAK": 2.68}, {"member": "one sheet of 2H-TaS2", "note": "4:5:4 cells of NiAl:TaS2:NiAl, with their closest rows 25° apart and strains of up to 1.4%. Other forms, in r²SCAN: 10.5 (0.02 J/m² higher).", "r²SCAN": 10.8, "PBEsol": 9.14, "LAK": 11.6}, {"member": "one sheet of graphene", "note": "8:18:8 cells of NiAl:C:NiAl, with their closest rows (zigzag in the sheet) 0° apart and strains of up to 1.4%.", "r²SCAN": 33.7, "PBEsol": 32.2, "LAK": 35.2}, {"member": "one sheet of h-BN", "note": "9:20:9 cells of NiAl:BN:NiAl, with their closest rows (zigzag in the sheet) 14° apart and strains of up to 1.6%.", "r²SCAN": 32.5, "PBEsol": 30.4, "LAK": 35.4}], "agreement": {"margin": 0.02, "all methods": {"on_each_member's_sign": {"agree": 20, "disagree": 0}, "on_each_pair's_order": {"agree": 184, "disagree": 5, "too_close_to_tell": 1}}, "PBEsol against r²SCAN": {"on_each_member's_sign": {"agree": 20, "disagree": 0}, "on_each_pair's_order": {"agree": 187, "disagree": 2, "too_close_to_tell": 1}, "mean_difference": -0.419, "mean_absolute_difference_as_percent_of_the_mean_size": 6.6, "mean_absolute_difference_in_changes_between_members_as_percent_of_their_mean_size": 7.9}, "LAK against r²SCAN": {"on_each_member's_sign": {"agree": 18, "disagree": 0}, "on_each_pair's_order": {"agree": 150, "disagree": 3}, "mean_difference": 0.383, "mean_absolute_difference_as_percent_of_the_mean_size": 5.9, "mean_absolute_difference_in_changes_between_members_as_percent_of_their_mean_size": 7.5}, "LDA against r²SCAN": {"on_each_member's_sign": {"agree": 2, "disagree": 0}, "on_each_pair's_order": {"agree": 1, "disagree": 0}, "mean_difference": -0.54, "mean_absolute_difference_as_percent_of_the_mean_size": 10.9, "mean_absolute_difference_in_changes_between_members_as_percent_of_their_mean_size": 21.8}}}, {"quantity": "the work of adhesion (the least, where several interfaces were parted), in J/m²", "methods_and_checks": ["Plane-wave DFT, at 0 K, with the other methods as single points. Works of adhesion missed our lab check, on 12 similar pairs, nearly all with Cu. Clean cells at 0 K differed from the measurements, most of which were made hot, by 99% of their size on average (10 too high)."], "members": [{"member": "4 atomic planes of Mo(110)", "note": "4:6:4 cells of NiAl:Mo:NiAl, with their closest rows 16° apart and strains of up to 2.5%.", "r²SCAN": 3.75, "PBEsol": 3.92, "RPBE": 3.15}, {"member": "4 atomic planes of Mo2N(001)", "note": "3:2:3 cells of NiAl:Mo2N:NiAl, with their closest rows of metal atoms 11° apart and strains of up to 3.2%.", "r²SCAN": 2.32, "PBEsol": 2.58, "RPBE": 1.86}, {"member": "4 atomic planes of Ru(0001)", "note": "7:13:7 cells of NiAl:Ru:NiAl, with their closest rows 0° apart and strains of up to 1.4%.", "r²SCAN": 4.08, "PBEsol": 4.31, "RPBE": 3.42}, {"member": "4 atomic planes of Ta(110)", "note": "4:6:4 cells of NiAl:Ta:NiAl, with their closest rows 16° apart and strains of up to 0.0%.", "r²SCAN": 3.85, "PBEsol": 3.89, "RPBE": 3.24}, {"member": "4 atomic planes of W(110)", "note": "4:6:4 cells of NiAl:W:NiAl, with their closest rows 16° apart and strains of up to 2.9%.", "r²SCAN": 4.06, "PBEsol": 4.2, "RPBE": 3.45}, {"member": "4 atomic planes of W2N(001)", "note": "3:2:3 cells of NiAl:W2N:NiAl, with their closest rows of metal atoms 11° apart and strains of up to 3.7%.", "r²SCAN": 2.81, "PBEsol": 2.95, "RPBE": 2.25}, {"member": "6 atomic planes of Ta-terminated Ta2N(0001)", "note": "8:11:8 cells of NiAl:Ta2N:NiAl, with their closest rows of metal atoms 8° apart and strains of up to 3.2%.", "r²SCAN": 3.95, "PBEsol": 4.08, "RPBE": 3.35}, {"member": "7 atomic planes of N-terminated rock-salt TaN(111)", "note": "8:11:8 cells of NiAl:TaN:NiAl, with their closest rows of metal atoms 8° apart and strains of up to 2.4%. At the TaN's face with the lower NiAl, 1 of the outer plane's 11 Ta atoms in a repeat lies 2.0 Å out from its site, beyond the outer N plane's mean height. At the TaN's face with the upper NiAl, 1 of the outer plane's 11 Ta atoms in a repeat lies 2.0 Å out from its site, beyond the outer N plane's mean height. The TaN is partly rebuilt, with its atoms 0.3 Å from its crystal's sites on average, and up to 2.0 Å. Its work is counted to the lower of two forms of the bare TaN, rebuilt or as cut, and so needn't be that of a quick cleavage. No cut within the TaN was tried, and one may be weaker.", "r²SCAN": 1.31, "PBEsol": 1.58, "RPBE": 0.74}, {"member": "7 atomic planes of Ta-terminated rock-salt TaN(111)", "note": "8:11:8 cells of NiAl:TaN:NiAl, with their closest rows of metal atoms 8° apart and strains of up to 2.4%. These values are for the TaN's ideal Ta face. The lowest form that we found with N moved out from beneath such a face (2 N at the lower face and 3 N at the upper face, where each plane has 11 sites) is 0.28 J/m² lower in r²SCAN (3% of the two interfaces' summed works). Parting that form where it has such N takes 3.23 and 2.95 J/m² in r²SCAN, counted to bare TaN that keeps the moved N, and not to the ideal bare face, which mostly lies higher.", "r²SCAN": 4.04, "PBEsol": 4.18, "RPBE": 3.42}, {"member": "one sheet of 2H-MoS2", "note": "9:12:9 cells of NiAl:MoS2:NiAl, with their closest rows 14° apart and strains of up to 1.7%.", "r²SCAN+rVV10": 0.7, "rev-vdW-DF2": 0.64, "vdW-DF-cx": 0.79}, {"member": "one sheet of 2H-TaS2", "note": "4:5:4 cells of NiAl:TaS2:NiAl, with their closest rows 25° apart and strains of up to 1.4%.", "r²SCAN+rVV10": 1.36, "rev-vdW-DF2": 1.23, "vdW-DF-cx": 1.39}, {"member": "one sheet of graphene", "note": "8:18:8 cells of NiAl:C:NiAl, with their closest rows (zigzag in the sheet) 0° apart and strains of up to 1.4%.", "r²SCAN+rVV10": 0.39, "rev-vdW-DF2": 0.35, "vdW-DF-cx": 0.39}, {"member": "one sheet of h-BN", "note": "9:20:9 cells of NiAl:BN:NiAl, with their closest rows (zigzag in the sheet) 14° apart and strains of up to 1.6%.", "r²SCAN+rVV10": 0.38, "rev-vdW-DF2": 0.34, "vdW-DF-cx": 0.39}], "agreement": {"margin": 0.05, "all methods": {"on_each_member's_sign": {"agree": 13, "disagree": 0}, "on_each_pair's_order": {"agree": 37, "disagree": 0, "too_close_to_tell": 5}}, "PBEsol against r²SCAN": {"on_each_member's_sign": {"agree": 9, "disagree": 0}, "on_each_pair's_order": {"agree": 32, "disagree": 0, "too_close_to_tell": 4}, "mean_difference": 0.169, "mean_absolute_difference_as_percent_of_the_mean_size": 5.0, "mean_absolute_difference_in_changes_between_members_as_percent_of_their_mean_size": 8.0}, "RPBE against r²SCAN": {"on_each_member's_sign": {"agree": 9, "disagree": 0}, "on_each_pair's_order": {"agree": 33, "disagree": 0, "too_close_to_tell": 3}, "mean_difference": -0.588, "mean_absolute_difference_as_percent_of_the_mean_size": 17.5, "mean_absolute_difference_in_changes_between_members_as_percent_of_their_mean_size": 5.6}}}, {"quantity": "the least rigid work of separation that was found, in J/m²", "methods_and_checks": ["Plane-wave DFT, at 0 K, with the other methods as single points. Each quenched film is another random sample. In our first ten, a film's three samples spanned a median 19% in resistance, and 5% (but up to 42%) in rigid work. So a difference of that size between members may be chance, however well the methods agree on it. The stack is parted at the weakest rigid cut that was found, which may run through the film, along one of its faces or just inside a lead. The rigid work of separation leaves each half's atoms as they were. Works of adhesion missed our lab check, on 12 similar pairs, nearly all with Cu. Clean cells at 0 K differed from the measurements, most of which were made hot, by 99% of their size on average (10 too high)."], "members": [{"member": "about 10 Å of melt-quenched Ta2N", "note": "The film is partly ordered: in its most ordered slice of 16 heavy atoms, the strongest Bragg peak off the normal has 0.90 of a lattice's amplitude, against 0.71 for random places. Of its 22 N atoms, the lower lead bonds to 1 and the upper to 2. The cut parts the whole film cleanly from the upper lead. Other samples, in r²SCAN: 3.47 and 3.63.", "r²SCAN": 3.29, "PBEsol": 3.48, "RPBE": 2.69}, {"member": "about 10 Å of melt-quenched Ta3SiN2", "note": "The film is disordered, apart from any layering: in its most ordered slice of 16 heavy atoms, the strongest Bragg peak off the normal has 0.83 of a lattice's amplitude, against 0.72 for random places. Of its 22 N atoms, the lower lead bonds to 1 and the upper to 2. The cut leaves the film whole, and tears 1 Ni from the upper lead. Other samples, in r²SCAN: 3.38 and 3.48.", "r²SCAN": 3.57, "PBEsol": 3.72, "RPBE": 2.97}, {"member": "about 10 Å of melt-quenched TaN", "note": "The film is disordered, apart from any layering: in its most ordered slice of 16 heavy atoms, the strongest Bragg peak off the normal has 0.81 of a lattice's amplitude, against 0.71 for random places. Of its 39 N atoms, the lower lead bonds to 3 and the upper to 4. The cut parts the whole film cleanly from the upper lead. Other samples, in r²SCAN: 3.03 and 3.29.", "r²SCAN": 3.34, "PBEsol": 3.5, "RPBE": 2.73}, {"member": "about 10 Å of melt-quenched Ti2ON", "note": "The film is disordered, apart from any layering: in its most ordered slice of 16 heavy atoms, the strongest Bragg peak off the normal has 0.82 of a lattice's amplitude, against 0.73 for random places. Of its 21 O atoms, the lower lead bonds to 1 and the upper to none. Of its 21 N atoms, the lower lead bonds to 1 and the upper to 2. The cut parts the whole film cleanly from the upper lead. Other samples, in r²SCAN: 2.72 and 2.95.", "r²SCAN": 2.87, "PBEsol": 3.07, "RPBE": 2.35}, {"member": "about 10 Å of melt-quenched Ti3SiN4", "note": "The film is disordered, apart from any layering: in its most ordered slice of 16 heavy atoms, the strongest Bragg peak off the normal has 0.84 of a lattice's amplitude, against 0.72 for random places. Of its 40 N atoms, the lower lead bonds to 5 and the upper to 3. The cut leaves the film whole, and tears 1 Ni from the upper lead. Other samples, in r²SCAN: 2.83 and 2.89.", "r²SCAN": 2.62, "PBEsol": 2.77, "RPBE": 2.07}, {"member": "about 10 Å of melt-quenched W2C", "note": "The film is partly ordered: in its most ordered slice of 16 heavy atoms, the strongest Bragg peak off the normal has 0.87 of a lattice's amplitude, against 0.72 for random places. Of its 24 C atoms, the lower lead bonds to 4 and the upper to 2. The cut leaves the film whole, and tears 8 Al + 8 Ni from the lower lead. Other samples, in r²SCAN: 3.48 and 3.51.", "r²SCAN": 3.5, "PBEsol": 3.6, "RPBE": 2.82}, {"member": "about 10 Å of melt-quenched W2N", "note": "The film is disordered, apart from any layering: in its most ordered slice of 16 heavy atoms, the strongest Bragg peak off the normal has 0.81 of a lattice's amplitude, against 0.70 for random places. Of its 24 N atoms, the lower lead bonds to 7 and the upper to 2. So its formula is only what was put in, and its own metal has less N to itself than in bulk W2N. The cut parts the whole film cleanly from the lower lead. Other samples, in r²SCAN: 3.14 and 3.64.", "r²SCAN": 3.12, "PBEsol": 3.33, "RPBE": 2.46}], "agreement": {"margin": 0.05, "all methods": {"on_each_member's_sign": {"agree": 7, "disagree": 0}, "on_each_pair's_order": {"agree": 20, "disagree": 0, "too_close_to_tell": 1}}, "PBEsol against r²SCAN": {"on_each_member's_sign": {"agree": 7, "disagree": 0}, "on_each_pair's_order": {"agree": 20, "disagree": 0, "too_close_to_tell": 1}, "mean_difference": 0.166, "mean_absolute_difference_as_percent_of_the_mean_size": 5.2, "mean_absolute_difference_in_changes_between_members_as_percent_of_their_mean_size": 10.9}, "RPBE against r²SCAN": {"on_each_member's_sign": {"agree": 7, "disagree": 0}, "on_each_pair's_order": {"agree": 20, "disagree": 0, "too_close_to_tell": 1}, "mean_difference": -0.603, "mean_absolute_difference_as_percent_of_the_mean_size": 18.9, "mean_absolute_difference_in_changes_between_members_as_percent_of_their_mean_size": 16.4}}}]}